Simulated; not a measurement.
{"formula": "Nb14S5", "space_group": "Pnma", "property": "orbital make-up of the electronic states", "method": {"name": "r²SCAN, with Löwdin's projections of the states", "program": "our DFT code", "known_error": "In our tests on 61 crystals, our DFT code and VASP agreed within 0.05 eV on a centre and 1 point on a share nine times in ten, but another choice of orbitals often changes a share by 10 to 60% of itself, and typically moves a centre by 0.1 eV, or by 0.3 for an early metal's d and 0.7 for a metal's p."}, "notes": ["Our DFT code projects the states on free atoms' orbitals, made orthogonal by Löwdin's method, and our own script averages over energy, so counts and shares are approximate.", "A shell's centre is the mean energy of the middle 80% of its filled states, over all its element's atoms, and its marks are the means around their 10% and 90% points. Its count includes its share of the bonds, so a formally empty shell has one too.", "Energies are from the Fermi level, and states are counted down to −17 eV. A shell may have gaps between its marks, so its centre is a mean and needn't be a level. Weight in a distant band can pull a mark far out, and the centre too.", "Densities of states are of both spins, and are converged to about 5%, except beside narrow peaks and in dips. Those at the Fermi level are averaged over about 0.1 eV, so beside a steep edge they take in its tail.", "The rest of the states lies in shells that aren't named, such as most elements' outer s, or in no orbital, as between the atoms. Most metals' empty p shells aren't projected on, so their neighbours' counts and shares take in part of that weight."], "values": {"filled_shells": {"Nb 4d": {"electrons_per_atom": 4.3, "centre_eV": -2.4, "lower_mark_eV": -6.4, "upper_mark_eV": -0.6}, "S 3p": {"electrons_per_atom": 4.3, "centre_eV": -6.63, "lower_mark_eV": -7.8, "upper_mark_eV": -4.1}}, "states_at_the_fermi_level_per_eV_per_atom": 0.5, "mean_states_per_eV_per_atom_in_ranges_from_the_fermi_level": {"−1.5 to 0 eV": 0.73, "−0.3 to 0 eV": 0.48, "0 to 0.3 eV": 0.55, "0 to 1.5 eV": 0.67}, "shares_at_the_fermi_level_percent": {"Nb 4d": 89, "S 3p": 3, "the rest": 8}, "states_at_the_fermi_level_per_eV_per_atom_of_its_element": {"Nb 4d": 0.6, "S 3p": 0.066}}, "structure": {"cell": {"a": 18.58, "b": 3.39, "c": 19.852}, "sites": [["Nb", "4c", 0.0079, 0.25, 0.2265], ["Nb", "4c", 0.102, 0.25, 0.3645], ["Nb", "4c", 0.1188, 0.25, 0.8333], ["Nb", "4c", 0.1385, 0.25, 0.5201], ["Nb", "4c", 0.1705, 0.25, 0.1516], ["Nb", "4c", 0.201, 0.25, 0.6779], ["Nb", "4c", 0.2553, 0.25, 0.2963], ["Nb", "4c", 0.2813, 0.25, 0.9195], ["Nb", "4c", 0.2986, 0.25, 0.5346], ["Nb", "4c", 0.3597, 0.25, 0.758], ["Nb", "4c", 0.43, 0.25, 0.1211], ["Nb", "4c", 0.4488, 0.25, 0.6155], ["Nb", "4c", 0.4502, 0.25, 0.4486], ["Nb", "4c", 0.4668, 0.25, 0.9558], ["S", "4c", 0.0966, 0.25, 0.034], ["S", "4c", 0.2892, 0.25, 0.0799], ["S", "4c", 0.3223, 0.25, 0.411], ["S", "4c", 0.3786, 0.25, 0.2386], ["S", "4c", 0.4857, 0.25, 0.8224]], "relaxed_in": "r²SCAN", "starting_structure": "a measured one from the Crystallography Open Database"}, "ground_state": {"method": "r²SCAN", "program": "our DFT code", "energy_above_hull_meV_per_atom": 0, "magnetic_order": "none"}, "notes_on_the_results": {"notes": ["Within 1.5 eV of the Fermi level the density of states, per eV and atom and averaged over about 0.1 eV, is highest (0.99) at −1.45 eV. Within 1.5 eV of the Fermi level it is lowest (0.44) at −0.20 eV."]}, "run_times": {"this_property": ["Our DFT code, r²SCAN single point with density of states (76 atoms, 99 k-points, 304-point k-mesh for the density of states): 22 min on 16 vCPUs (AMD EPYC)."]}}